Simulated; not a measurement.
{"formula": "Sc3Co6Si2", "space_group": "Im-3m", "property": "plasma frequency and Fermi velocity", "method": {"name": "r²SCAN", "program": "The DFT code and BoltzTraP2 26.3.1", "known_error": "In our tests on 28 metals, its plasma frequencies missed the measured ones by 13% in the median and were mostly too high, most of all in the magnets Fe and FeSn, at 1.7 and 2.6 times the measured."}, "notes": ["BoltzTraP2 interpolated the bands from 455 irreducible k-points. The sums over the Fermi surface are at 300 K, without spin–orbit coupling. The plasma frequency is Drude's, unscreened. All electrons are taken to have one mean free path λ, which isn't calculated. Correlations that make electrons heavier are left out.", "These are the figures of the magnetic order that is given, and can change much with that order.", "The remaining notes are on the crystal's structure and ground state.", "r²SCAN puts the magnetic metals Cr, Fe and Co too low in energy beside many of their compounds, so one that has been made can seem unstable, most of all where that element is among its competing phases.", "r²SCAN can give a metal moments that are too large, or that the real one lacks, and can choose the wrong order."], "structure": {"cell": {"a": 8.443}, "sites": [["Sc", "12e", 0.2839, 0, 0], ["Co", "24h", 0, 0.3378, 0.3378], ["Si", "8c", 0.25, 0.25, 0.25]], "relaxed_in": "r²SCAN", "starting_structure": "a calculated one from the Alexandria database"}, "values": {"plasma_frequency_eV": 1.84, "rms_fermi_velocity_1e5_m_per_s": 1.75, "resistivity_times_mean_free_path_1e-16_ohm_m2": 29.3, "spin_polarisation_of_current_percent": 51}, "ground_state": {"method": "r²SCAN", "program": "dft", "energy_above_hull_meV_per_atom": 20, "magnetic_order": "ferromagnetic"}, "notes_on_the_results": {"notes": ["The mean plasma frequency is 1.60 eV for the majority spin and 0.91 eV for the minority spin, which add in squares. In these sums the two spins have 0.27 and 0.31 states per eV and atom, with root-mean-square velocities of 2.21 and 1.19 × 10⁵ m/s. With one relaxation time, the current's spin polarisation is 51%, in favour of the majority spin."]}, "run_times": {"this_property": ["r²SCAN single point with band energies, 14 runs (22 atoms, 7×7×7 k-mesh, spin-polarised): from 24 s (bands at 20 k-points) to 3.0 min (bands at 195 k-points) on 16 vCPUs, summing to 15 min.", "BoltzTraP2, band interpolation and Boltzmann transport, 5 runs (22 atoms, 23 bands): from 7 s (20 irreducible k-points) to 13 s (455 irreducible k-points) on 4 vCPUs (AMD EPYC), summing to 42 s.", "Together these used 4.0 vCPU-hours."]}}